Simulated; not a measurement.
{"material": "AgZn", "structure_type": "space group Pm-3m", "space_group": "Pm-3m (221)", "method": "Plane-wave PAW DFT, on a perfect, fully ordered crystal. r²SCAN, PBEsol and RPBE each relaxed it at 0 K within its space group, and searched its primitive cell for a lower electronic or magnetic state. Each keeps its own lattice. The main method is r²SCAN, whose lattice and moments any further method takes, with no such search. Spin–orbit coupling is left out unless it's named. Each film or square line is a flawless single crystal at 295 K, with the bulk's bands, and with walls that are assumed to scatter every electron diffusely. Grain boundaries, liners, surface states and confinement are left out, so the narrowest widths only show that model's limit. It's solved in the relaxation-time approximation, in which each state takes the transport time of the nearest patch of the Fermi surface in the bulk's full Boltzmann solution for scattering by phonons. A mean is over 192 evenly spread orientations, as for long grains in series.", "lab_check": "This model passed its lab check on elemental metals' films. With diffuse faces the main method differed from 16 measured rises in resistivity of thin single-crystal films, of 6 elemental metals and nearly all from one laboratory, by 39% on average (12 too low), where our limit for passing is 50%, and gave about half of the one magnet's. It differed from 12 less certain values by a factor of 1.5 on average. An earlier study of this model missed a stricter limit on more films. Lines are unchecked. No compound has a firm check.", "conventional_cell_by_method": {"r²SCAN": {"a_A": 3.1412}, "PBEsol": {"a_A": 3.1175}, "RPBE": {"a_A": 3.2279}}, "primitive_cell_in_r²SCAN": {"vectors_A": [[3.1412, 0.0, 0.0], [0.0, 3.1412, 0.0], [0.0, 0.0, 3.1412]], "fractional_sites": [["Ag", 0.0, 0.0, 0.0], ["Zn", 0.5, 0.5, 0.5]]}, "largest_difference_from_a_fuller_solution_on_the_Cartesian_axes_at_5_to_20_nm_percent": {"r²SCAN": 0.5, "PBEsol": 0.6, "RPBE": 0.4, "r²SCAN with spin–orbit coupling": 0.6}, "widths_nm": [2, 3, 4, 5, 7, 10, 15, 20, 30, 50], "mean_resistivity_uohm_cm": {"r²SCAN": {"bulk": 5.37, "film": [22.2, 17.2, 14.5, 12.9, 10.9, 9.27, 7.96, 7.29, 6.61, 6.08], "line": [44.7, 31.8, 25.2, 21.3, 16.7, 13.3, 10.6, 9.19, 7.84, 6.79]}, "PBEsol": {"bulk": 5.23, "film": [21.7, 16.8, 14.2, 12.6, 10.6, 9.05, 7.78, 7.12, 6.45, 5.93], "line": [43.9, 31.2, 24.7, 20.9, 16.4, 13.0, 10.3, 8.99, 7.66, 6.62]}, "RPBE": {"bulk": 7.18, "film": [25.3, 19.8, 16.9, 15.1, 12.9, 11.2, 9.85, 9.15, 8.45, 7.91], "line": [48.2, 34.7, 27.9, 23.7, 18.9, 15.3, 12.5, 11.1, 9.69, 8.63]}, "r²SCAN with spin–orbit coupling": {"bulk": 5.45, "film": [22.4, 17.4, 14.7, 13.0, 11.0, 9.36, 8.06, 7.38, 6.7, 6.17], "line": [44.9, 31.9, 25.4, 21.4, 16.8, 13.4, 10.6, 9.29, 7.93, 6.87]}}, "least_and_most_of_the_orientations_tried_in_r²SCAN_uohm_cm": {"film": {"5 nm": [10.2, 14.6], "10 nm": [8.13, 10.0], "20 nm": [6.86, 7.57]}, "line": {"5 nm": [18.2, 24.1], "10 nm": [12.1, 14.4], "20 nm": [8.7, 9.62]}}, "by_top_face_in_r²SCAN_uohm_cm": {"(001), with the current along [100]": {"film": {"5 nm": 13.3, "10 nm": 9.43, "20 nm": 7.36}, "line": {"5 nm": 19.3, "10 nm": 12.4, "20 nm": 8.92}}, "(001), with the current at right angles to [100]": {"film": {"5 nm": 13.3, "10 nm": 9.43, "20 nm": 7.36}, "line": {"5 nm": 19.3, "10 nm": 12.4, "20 nm": 8.92}}, "(110), with the current along [001]": {"film": {"5 nm": 10.2, "10 nm": 8.13, "20 nm": 6.86}, "line": {"5 nm": 18.9, "10 nm": 12.2, "20 nm": 8.7}}, "(110), with the current at right angles to [001]": {"film": {"5 nm": 11.9, "10 nm": 8.94, "20 nm": 7.19}, "line": {"5 nm": 24.0, "10 nm": 14.3, "20 nm": 9.54}}, "(111), with the current along [10-1]": {"film": {"5 nm": 14.6, "10 nm": 10.0, "20 nm": 7.57}, "line": {"5 nm": 24.1, "10 nm": 14.4, "20 nm": 9.62}}, "(111), with the current at right angles to [10-1]": {"film": {"5 nm": 14.6, "10 nm": 10.0, "20 nm": 7.57}, "line": {"5 nm": 20.1, "10 nm": 12.8, "20 nm": 9.05}}}, "mean_resistivity_of_a_10_nm_line": {"range_across_methods_as_percent_of_their_mean": 17.0, "over_copper's_in_the_same_functional": {"r²SCAN": 1.63, "PBEsol": 1.62, "RPBE": 1.77, "r²SCAN with spin–orbit coupling": 1.65}}, "mean_resistivity_of_a_5_nm_line": {"range_across_methods_as_percent_of_their_mean": 13.0, "over_copper's_in_the_same_functional": {"r²SCAN": 1.47, "PBEsol": 1.45, "RPBE": 1.54, "r²SCAN with spin–orbit coupling": 1.48}}, "run_times": ["r²SCAN relaxation of the crystal, with a search for lower electronic states, in the DFT code (2 atoms): 44 s on 32 vCPUs (Intel Xeon).", "PBEsol relaxation of the crystal, with a search for lower electronic states, in the DFT code (2 atoms): 21 s on 32 vCPUs (AMD EPYC 9755).", "RPBE relaxation of the crystal, with a search for lower electronic states, in the DFT code (2 atoms): 44 s on 32 vCPUs (Intel Xeon).", "r²SCAN phonons and phonon-limited resistivity, in the DFT code (2 atoms): 33 s on one H100.", "PBEsol phonons and phonon-limited resistivity, in the DFT code (2 atoms): 44 s on one H100.", "RPBE phonons and phonon-limited resistivity, in the DFT code (2 atoms): 58 s on one H100.", "r²SCAN with spin–orbit coupling phonons and phonon-limited resistivity, in the DFT code (2 atoms): 48 s on one H100."]}